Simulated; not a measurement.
{"formula": "AgP2", "space_group": "P2_1/c", "property": "band gap under pressure", "method": {"name": "r²SCAN, from cells of slightly less and more volume with the shape and atoms relaxed, at 0 K", "program": "dft", "known_error": "In our tests of r²SCAN on nine mostly stiff crystals without moments, the gap's dE/d ln V was on average 1.0 eV from the measured one and its dE/dP 7 meV per GPa, though a soft crystal's error per GPa can be many times that."}, "caution": "Some of these results are doubtful; see the notes after them.", "values": {"gap_slope_with_pressure_meV_per_GPa": -11.1, "gap_slope_with_log_volume_eV": 0.79, "least_direct_gap_slope_with_log_volume_eV": 0.35, "hydrostatic_bulk_modulus_GPa": 71.4}, "structure": {"cell": {"a": 6.212, "b": 5.083, "c": 7.842, "beta": 113.36}, "sites": [["Ag", "4e", 0.142, 0.0494, 0.4016], ["P", "4e", 0.276, 0.7298, 0.6998], ["P", "4e", 0.4114, 0.0942, 0.0843]], "relaxed_in": "r²SCAN", "starting_structure": "a measured one from the Crystallography Open Database"}, "ground_state": {"method": "r²SCAN", "program": "dft", "energy_above_hull_meV_per_atom": 0, "band_gap_eV": 0.81, "magnetic_order": "none"}, "notes_on_the_results": {"notes": ["With 2% less and more volume (steps of 0.02 in ln V), and the shape and atoms relaxed, the pressure changes by +1.51 and −1.35 GPa, which is a bulk modulus of 71.4 GPa. Each 1% of volume changes a by 0.23%, b by 0.36% and c by 0.32%, and the angles too.", "The r²SCAN gap changes by −14 meV when squeezed and by +17 meV when stretched, so dE/d ln V is 0.79 eV and dE/dP is −11.1 meV per GPa.", "The least direct gap changes by −7 meV when squeezed and by +7 meV when stretched, so its dE/d ln V is 0.35 eV and its dE/dP is −4.9 meV per GPa.", "A slope of under 1 eV in the volume is within the method's error, so even its sign is unsure.", "The remaining notes are on the crystal's structure and ground state.", "At its size, the gap in r²SCAN is typically 20 to 40% too narrow, by our tests, and can be under half the real one."]}, "run_times": {"this_property": ["r²SCAN relaxation in a fixed cell, 9 runs (12 atoms, 200 k-points): from 9 s (2 steps) to 21 s (6 steps) on 16 vCPUs, summing to 2.2 min.", "r²SCAN single point with band energies, 3 runs (12 atoms): from 7 s (96 k-points, bands at 62 k-points) to 9 s (96 k-points, bands at 69 k-points) on 16 vCPUs (AMD EPYC), summing to 23 s.", "Together these used 42 vCPU-minutes."]}}